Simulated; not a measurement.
{"series": "Guests in place of Ni at 0.3 and 4.0 Å in NiSi(111)", "what_changes": "the guest", "about": "These values are gathered from the members' own records, and the series may have further members that aren't given here. A pair of members is compared in the methods that have both. The methods disagree on it if two put it in opposite orders, each by more than any stated margin, and it's otherwise too close to tell if one is within that margin. Signs are counted likewise. A percentage is null where the mean size is within the margin. Agreement between methods doesn't show that they're right.", "quantities": [{"quantity": "the formation energy at the inner site, in eV", "methods_and_checks": ["Plane-wave PAW DFT in VASP 6.6.1, with its usual datasets at 450 eV. rev-vdW-DF2 made the structures, from the proposals of the learned potential PET-MAD. RPBE, BEEF-vdW and r²SCAN+rVV10 are single points on those, with all lengths scaled to each one's own lattice. The face is an ideal one, in a small cell with no other defect, and energies are electronic unless they say otherwise. The outer site is that element's outermost, and the inner one the deepest that was calculated on the same sublattice, each with its depth under the face's outermost atoms. B, C, N, O, P, S, the halogens, Ga, As, In and Sb are counted from their hydrides less H2, H from H2, Mn from its free atom, and the rest from their solids. Our check against measurements, mostly quoted ones, had only lone atoms in pure metals, with no halogen and only two on a lattice site. It added the interstitials' zero-point energies. For the deepest H's energy against the enthalpy of solution in the bulk, in 14 cases (H), rev-vdW-DF2 was off by a mean 0.11 eV (24% of their mean size), and by 21% in the changes between them, which met our mark. The first figure is 42% in RPBE, 52% in BEEF-vdW and 23% in r²SCAN+rVV10. For the face's state against the deepest, beside the enthalpy of segregation, in 15 cases (C, S, Si and H), rev-vdW-DF2 was off by a mean 0.29 eV (23% of their mean size), and by 56% in the changes between them, which missed our mark. The first figure is 25% in RPBE, 25% in BEEF-vdW and 30% in r²SCAN+rVV10. Those on a lattice site were off by 0.70 eV (50%) and 0.75 eV (79%), against measurements that we had marked beforehand as weak."], "members": [{"member": "H", "note": "At 0.3 Å the guest lies 2.3 Å off the site, at the side of the vacancy, whose own cost these energies include. At 4.0 Å the guest lies 1.2 Å off the site, at the side of the vacancy, whose own cost these energies include. The state at 0.5 Å isn't the lowest that was found. A structure with the guest over 2.4 Å from the site lies 0.32 eV lower, in rev-vdW-DF2 on the structures' mesh, and such structures weren't sought for themselves.", "rev-vdW-DF2": 2.38, "RPBE": 2.5, "BEEF-vdW": 2.61, "r²SCAN+rVV10": 2.51}, {"member": "B", "rev-vdW-DF2": 1.45, "RPBE": 1.7, "BEEF-vdW": 1.66, "r²SCAN+rVV10": 1.63}, {"member": "C", "note": "At 0.3 Å the guest lies 1.1 Å off the site, beside or over the vacancy, rather than in it. At 4.0 Å the guest lies 1.0 Å off the site, beside or over the vacancy, rather than in it.", "rev-vdW-DF2": 3.95, "RPBE": 4.37, "BEEF-vdW": 4.15, "r²SCAN+rVV10": 4.2}, {"member": "N", "note": "At 0.3 Å the guest lies 1.4 Å off the site, beside or over the vacancy, rather than in it. At 4.0 Å the guest lies 1.1 Å off the site, beside or over the vacancy, rather than in it.", "rev-vdW-DF2": 2.29, "RPBE": 2.84, "BEEF-vdW": 2.61, "r²SCAN+rVV10": 2.46}, {"member": "O", "note": "At 0.3 Å the guest lies 1.8 Å off the site, beside or over the vacancy, rather than in it. At 4.0 Å the guest lies 1.1 Å off the site, beside or over the vacancy, rather than in it. The state at 1.7 Å isn't the lowest that was found. A structure with the guest over 2.4 Å from the site lies 0.51 eV lower, in rev-vdW-DF2 on the structures' mesh, and such structures weren't sought for themselves. The state at 4.0 Å has a whole plane of the film shifted sideways by 0.3 Å, so its energy may depend on the slab's size.", "rev-vdW-DF2": 1.95, "RPBE": 2.46, "BEEF-vdW": 2.16, "r²SCAN+rVV10": 2.13}, {"member": "F", "note": "At 4.0 Å the guest lies 1.0 Å off the site, beside or over the vacancy, rather than in it. The state at 0.5 Å has one of the film's atoms 1.2 Å off its site, so its energy includes that rearrangement. The state at 0.5 Å isn't the lowest that was found. A structure with the guest over 2.4 Å from the site lies 0.45 eV lower, in rev-vdW-DF2 on the structures' mesh, and such structures weren't sought for themselves. The state at 1.7 Å isn't the lowest that was found. A structure with the guest over 2.4 Å from the site lies 2.83 eV lower, in rev-vdW-DF2 on the structures' mesh, and such structures weren't sought for themselves.", "rev-vdW-DF2": 3.05, "RPBE": 3.47, "BEEF-vdW": 3.25, "r²SCAN+rVV10": 3.26}, {"member": "Mg", "note": "At 0.3 Å the guest lies 1.1 Å off the site, beside or over the vacancy, rather than in it. The state at 0.5 Å has one of the film's atoms 1.3 Å off its site, so its energy includes that rearrangement. The state at 1.7 Å has one of the film's atoms 1.4 Å off its site, so its energy includes that rearrangement. The state at 1.7 Å isn't the lowest that was found. A structure with one of the film's atoms moved by over 1.5 Å lies 0.32 eV lower, in rev-vdW-DF2 on the structures' mesh, and such structures weren't sought for themselves.", "rev-vdW-DF2": 2.44, "RPBE": 2.42, "BEEF-vdW": 2.41, "r²SCAN+rVV10": 2.69}, {"member": "Al", "note": "The state at 1.7 Å isn't the lowest that was found. A structure with one of the film's atoms moved by over 1.5 Å lies 0.07 eV lower, in rev-vdW-DF2 on the structures' mesh, and such structures weren't sought for themselves.", "rev-vdW-DF2": 1.89, "RPBE": 1.79, "BEEF-vdW": 1.78, "r²SCAN+rVV10": 2.03}, {"member": "Si", "note": "The state at 0.5 Å has one of the film's atoms 1.3 Å off its site, so its energy includes that rearrangement. The state at 1.7 Å isn't the lowest that was found. A structure with the guest over 2.4 Å from the site lies 0.76 eV lower, in rev-vdW-DF2 on the structures' mesh, and such structures weren't sought for themselves.", "rev-vdW-DF2": 2.39, "RPBE": 2.27, "BEEF-vdW": 2.28, "r²SCAN+rVV10": 2.52}, {"member": "P", "note": "At 0.3 Å the guest lies 1.8 Å off the site, beside or over the vacancy, rather than in it. The state at 1.7 Å has one of the film's atoms 1.4 Å off its site, so its energy includes that rearrangement. The state at 1.7 Å isn't the lowest that was found. A structure with the guest over 2.4 Å from the site lies 1.16 eV lower, in rev-vdW-DF2 on the structures' mesh, and such structures weren't sought for themselves.", "rev-vdW-DF2": 2.26, "RPBE": 2.65, "BEEF-vdW": 2.38, "r²SCAN+rVV10": 2.59}, {"member": "S", "note": "At 0.3 Å the guest lies 1.7 Å off the site, beside or over the vacancy, rather than in it. The state at 0.5 Å isn't the lowest that was found. A structure with the guest over 2.4 Å from the site lies 0.24 eV lower, in rev-vdW-DF2 on the structures' mesh, and such structures weren't sought for themselves. The state at 1.7 Å has one of the film's atoms 1.5 Å off its site, so its energy includes that rearrangement. The state at 1.7 Å isn't the lowest that was found. A structure with the guest over 2.4 Å from the site lies 0.99 eV lower, in rev-vdW-DF2 on the structures' mesh, and such structures weren't sought for themselves.", "rev-vdW-DF2": 2.8, "RPBE": 3.36, "BEEF-vdW": 3.1, "r²SCAN+rVV10": 3.21}, {"member": "Cl", "note": "At 4.0 Å the guest lies 0.8 Å off the site, beside or over the vacancy, rather than in it. The state at 0.5 Å isn't the lowest that was found. A structure with the guest over 2.4 Å from the site lies 0.48 eV lower, in rev-vdW-DF2 on the structures' mesh, and such structures weren't sought for themselves. The state at 4.0 Å isn't the lowest that was found. A structure with one of the film's atoms moved by over 1.5 Å lies 1.49 eV lower, in rev-vdW-DF2 on the structures' mesh, and such structures weren't sought for themselves.", "rev-vdW-DF2": 4.81, "RPBE": 5.36, "BEEF-vdW": 5.11, "r²SCAN+rVV10": 5.28}, {"member": "Sc", "note": "At 0.3 Å the guest lies 1.4 Å off the site, beside or over the vacancy, rather than in it. The state at 0.3 Å has one of the film's atoms 1.3 Å off its site, so its energy includes that rearrangement. The state at 1.7 Å has one of the film's atoms 1.3 Å off its site, so its energy includes that rearrangement. The state at 1.7 Å isn't the lowest that was found. A structure with one of the film's atoms moved by over 1.5 Å lies 0.22 eV lower, in rev-vdW-DF2 on the structures' mesh, and such structures weren't sought for themselves. The state at 4.0 Å isn't the lowest that was found. A structure with one of the film's atoms moved by over 1.5 Å lies 0.71 eV lower, in rev-vdW-DF2 on the structures' mesh, and such structures weren't sought for themselves.", "rev-vdW-DF2": 1.72, "RPBE": 1.75, "BEEF-vdW": 1.66, "r²SCAN+rVV10": 2.05}, {"member": "Ti", "note": "At 0.3 Å the guest lies 1.3 Å off the site, beside or over the vacancy, rather than in it. The state at 0.5 Å has one of the film's atoms 1.5 Å off its site, so its energy includes that rearrangement. The state at 0.5 Å isn't the lowest that was found. A structure with one of the film's atoms moved by over 1.5 Å lies 0.18 eV lower, in rev-vdW-DF2 on the structures' mesh, and such structures weren't sought for themselves.", "rev-vdW-DF2": 1.12, "RPBE": 1.09, "BEEF-vdW": 1.05, "r²SCAN+rVV10": 1.28}, {"member": "Cu", "rev-vdW-DF2": 1.25, "RPBE": 1.23, "BEEF-vdW": 1.26, "r²SCAN+rVV10": 1.29}, {"member": "Zn", "note": "At 0.3 Å the guest lies 0.8 Å off the site, beside or over the vacancy, rather than in it. The state at 1.7 Å isn't the lowest that was found. A structure with the guest over 2.4 Å from the site lies 0.38 eV lower, in rev-vdW-DF2 on the structures' mesh, and such structures weren't sought for themselves.", "rev-vdW-DF2": 2.01, "RPBE": 1.99, "BEEF-vdW": 2.01, "r²SCAN+rVV10": 2.09}, {"member": "Ga", "note": "At 0.3 Å the guest lies 0.9 Å off the site, beside or over the vacancy, rather than in it. The state at 0.5 Å has one of the film's atoms 1.2 Å off its site, so its energy includes that rearrangement. The state at 1.7 Å isn't the lowest that was found. A structure with the guest over 2.4 Å from the site lies 0.70 eV lower, in rev-vdW-DF2 on the structures' mesh, and such structures weren't sought for themselves."}, {"member": "Ge", "note": "The state at 0.5 Å has one of the film's atoms 1.3 Å off its site, so its energy includes that rearrangement. The state at 1.7 Å isn't the lowest that was found. A structure with the guest over 2.4 Å from the site lies 1.42 eV lower, in rev-vdW-DF2 on the structures' mesh, and such structures weren't sought for themselves.", "rev-vdW-DF2": 2.95, "RPBE": 2.87, "BEEF-vdW": 2.91, "r²SCAN+rVV10": 3.13}, {"member": "As", "note": "At 0.3 Å the guest lies 1.8 Å off the site, beside or over the vacancy, rather than in it. The state at 1.7 Å isn't the lowest that was found. A structure with the guest over 2.4 Å from the site lies 2.02 eV lower, in rev-vdW-DF2 on the structures' mesh, and such structures weren't sought for themselves. The state at 4.0 Å isn't the lowest that was found. A structure with one of the film's atoms moved by over 1.5 Å lies 1.53 eV lower, in rev-vdW-DF2 on the structures' mesh, and such structures weren't sought for themselves.", "rev-vdW-DF2": 2.44, "RPBE": 2.81, "BEEF-vdW": 2.53, "r²SCAN+rVV10": 2.86}, {"member": "Br", "note": "The state at 4.0 Å isn't the lowest that was found. A structure with one of the film's atoms moved by over 1.5 Å lies 1.88 eV lower, in rev-vdW-DF2 on the structures' mesh, and such structures weren't sought for themselves.", "rev-vdW-DF2": 5.16, "RPBE": 5.68, "BEEF-vdW": 5.43, "r²SCAN+rVV10": 5.75}, {"member": "Zr", "note": "At 0.3 Å the guest lies 1.1 Å off the site, beside or over the vacancy, rather than in it. The state at 0.3 Å has one of the film's atoms 1.4 Å off its site, so its energy includes that rearrangement. The state at 1.7 Å has a whole plane of the film shifted sideways by 0.3 Å, so its energy may depend on the slab's size. The state at 1.7 Å isn't the lowest that was found. A structure with one of the film's atoms moved by over 1.5 Å lies 0.07 eV lower, in rev-vdW-DF2 on the structures' mesh, and such structures weren't sought for themselves. The state at 4.0 Å isn't the lowest that was found. A structure with one of the film's atoms moved by over 1.5 Å lies 0.77 eV lower, in rev-vdW-DF2 on the structures' mesh, and such structures weren't sought for themselves.", "rev-vdW-DF2": 1.9, "RPBE": 1.81, "BEEF-vdW": 1.81, "r²SCAN+rVV10": 2.19}, {"member": "Nb", "note": "At 0.3 Å the guest lies 1.3 Å off the site, beside or over the vacancy, rather than in it. The state at 1.7 Å isn't the lowest that was found. A structure with one of the film's atoms moved by over 1.5 Å lies 0.24 eV lower, in rev-vdW-DF2 on the structures' mesh, and such structures weren't sought for themselves.", "rev-vdW-DF2": 1.65, "RPBE": 1.51, "BEEF-vdW": 1.53, "r²SCAN+rVV10": 1.79}, {"member": "Mo", "note": "At 0.3 Å the guest lies 1.4 Å off the site, beside or over the vacancy, rather than in it.", "rev-vdW-DF2": 1.42, "RPBE": 1.29, "BEEF-vdW": 1.3, "r²SCAN+rVV10": 1.52}, {"member": "Ru", "RPBE": 0.0, "BEEF-vdW": 0.02, "r²SCAN+rVV10": 0.04}, {"member": "Rh"}, {"member": "Pd"}, {"member": "Ag", "note": "The state at 1.7 Å isn't the lowest that was found. A structure with the guest over 2.4 Å from the site lies 0.47 eV lower, in rev-vdW-DF2 on the structures' mesh, and such structures weren't sought for themselves.", "rev-vdW-DF2": 2.3, "RPBE": 2.34, "BEEF-vdW": 2.49, "r²SCAN+rVV10": 2.52}, {"member": "In", "note": "At 0.3 Å the guest lies 1.4 Å off the site, beside or over the vacancy, rather than in it. The state at 0.3 Å isn't the lowest that was found. A structure with the guest over 2.4 Å from the site lies 0.04 eV lower, in rev-vdW-DF2 on the structures' mesh, and such structures weren't sought for themselves. The state at 0.5 Å has one of the film's atoms 1.3 Å off its site, so its energy includes that rearrangement. The state at 4.0 Å isn't the lowest that was found. A structure with one of the film's atoms moved by over 1.5 Å lies 1.45 eV lower, in rev-vdW-DF2 on the structures' mesh, and such structures weren't sought for themselves.", "rev-vdW-DF2": 1.44, "RPBE": 1.8, "BEEF-vdW": 1.55, "r²SCAN+rVV10": 1.64}, {"member": "Sn", "note": "At 0.3 Å the guest lies 1.8 Å off the site, beside or over the vacancy, rather than in it. The state at 0.3 Å isn't the lowest that was found. A structure with the guest over 2.4 Å from the site lies 0.21 eV lower, in rev-vdW-DF2 on the structures' mesh, and such structures weren't sought for themselves. The state at 0.5 Å has one of the film's atoms 1.4 Å off its site, so its energy includes that rearrangement. The state at 1.7 Å isn't the lowest that was found. A structure with the guest over 2.4 Å from the site lies 1.87 eV lower, in rev-vdW-DF2 on the structures' mesh, and such structures weren't sought for themselves. The state at 4.0 Å isn't the lowest that was found. A structure with one of the film's atoms moved by over 1.5 Å lies 1.79 eV lower, in rev-vdW-DF2 on the structures' mesh, and such structures weren't sought for themselves.", "rev-vdW-DF2": 3.82, "RPBE": 3.76, "BEEF-vdW": 3.79, "r²SCAN+rVV10": 4.07}, {"member": "Sb", "note": "At 0.3 Å the guest lies 2.0 Å off the site, beside or over the vacancy, rather than in it. The state at 0.5 Å has one of the film's atoms 1.4 Å off its site, so its energy includes that rearrangement. The state at 0.5 Å isn't the lowest that was found. A structure with the guest over 2.4 Å from the site lies 0.04 eV lower, in rev-vdW-DF2 on the structures' mesh, and such structures weren't sought for themselves. The state at 1.7 Å has one of the film's atoms 1.3 Å off its site, so its energy includes that rearrangement. The state at 1.7 Å isn't the lowest that was found. A structure with the guest over 2.4 Å from the site lies 2.15 eV lower, in rev-vdW-DF2 on the structures' mesh, and such structures weren't sought for themselves. The state at 4.0 Å isn't the lowest that was found. A structure with one of the film's atoms moved by over 1.5 Å lies 2.12 eV lower, in rev-vdW-DF2 on the structures' mesh, and such structures weren't sought for themselves.", "rev-vdW-DF2": 2.84, "RPBE": 3.13, "BEEF-vdW": 2.84, "r²SCAN+rVV10": 3.21}, {"member": "I", "note": "The state at 4.0 Å isn't the lowest that was found. A structure with one of the film's atoms moved by over 1.5 Å lies 2.47 eV lower, in rev-vdW-DF2 on the structures' mesh, and such structures weren't sought for themselves.", "rev-vdW-DF2": 5.82, "RPBE": 6.3, "BEEF-vdW": 6.01, "r²SCAN+rVV10": 6.55}, {"member": "Hf", "note": "At 0.3 Å the guest lies 1.4 Å off the site, beside or over the vacancy, rather than in it. The state at 0.5 Å isn't the lowest that was found. A structure with one of the film's atoms moved by over 1.5 Å lies 0.68 eV lower, in rev-vdW-DF2 on the structures' mesh, and such structures weren't sought for themselves. The state at 1.7 Å has one of the film's atoms 1.3 Å off its site, so its energy includes that rearrangement. The state at 4.0 Å isn't the lowest that was found. A structure with one of the film's atoms moved by over 1.5 Å lies 0.63 eV lower, in rev-vdW-DF2 on the structures' mesh, and such structures weren't sought for themselves.", "rev-vdW-DF2": 1.91, "RPBE": 1.83, "BEEF-vdW": 1.82, "r²SCAN+rVV10": 2.13}, {"member": "W", "note": "At 0.3 Å the guest lies 1.5 Å off the site, beside or over the vacancy, rather than in it.", "rev-vdW-DF2": 1.91, "RPBE": 1.78, "BEEF-vdW": 1.8, "r²SCAN+rVV10": 2.03}, {"member": "Ir", "RPBE": -0.4}, {"member": "Pt"}]}, {"quantity": "the energy at the outer site over that at the inner, in eV", "methods_and_checks": ["Plane-wave PAW DFT in VASP 6.6.1, with its usual datasets at 450 eV. rev-vdW-DF2 made the structures, from the proposals of the learned potential PET-MAD. RPBE, BEEF-vdW and r²SCAN+rVV10 are single points on those, with all lengths scaled to each one's own lattice. The face is an ideal one, in a small cell with no other defect, and energies are electronic unless they say otherwise. The outer site is that element's outermost, and the inner one the deepest that was calculated on the same sublattice, each with its depth under the face's outermost atoms. B, C, N, O, P, S, the halogens, Ga, As, In and Sb are counted from their hydrides less H2, H from H2, Mn from its free atom, and the rest from their solids. Our check against measurements, mostly quoted ones, had only lone atoms in pure metals, with no halogen and only two on a lattice site. It added the interstitials' zero-point energies. For the deepest H's energy against the enthalpy of solution in the bulk, in 14 cases (H), rev-vdW-DF2 was off by a mean 0.11 eV (24% of their mean size), and by 21% in the changes between them, which met our mark. The first figure is 42% in RPBE, 52% in BEEF-vdW and 23% in r²SCAN+rVV10. For the face's state against the deepest, beside the enthalpy of segregation, in 15 cases (C, S, Si and H), rev-vdW-DF2 was off by a mean 0.29 eV (23% of their mean size), and by 56% in the changes between them, which missed our mark. The first figure is 25% in RPBE, 25% in BEEF-vdW and 30% in r²SCAN+rVV10. Those on a lattice site were off by 0.70 eV (50%) and 0.75 eV (79%), against measurements that we had marked beforehand as weak."], "members": [{"member": "H", "note": "At 0.3 Å the guest lies 2.3 Å off the site, at the side of the vacancy, whose own cost these energies include. At 4.0 Å the guest lies 1.2 Å off the site, at the side of the vacancy, whose own cost these energies include. The state at 0.5 Å isn't the lowest that was found. A structure with the guest over 2.4 Å from the site lies 0.32 eV lower, in rev-vdW-DF2 on the structures' mesh, and such structures weren't sought for themselves.", "rev-vdW-DF2": -1.43, "RPBE": -1.49, "BEEF-vdW": -1.66, "r²SCAN+rVV10": -1.61}, {"member": "B", "rev-vdW-DF2": -0.49, "RPBE": -0.5, "BEEF-vdW": -0.59, "r²SCAN+rVV10": -0.54}, {"member": "C", "note": "At 0.3 Å the guest lies 1.1 Å off the site, beside or over the vacancy, rather than in it. At 4.0 Å the guest lies 1.0 Å off the site, beside or over the vacancy, rather than in it.", "rev-vdW-DF2": -0.74, "RPBE": -0.83, "BEEF-vdW": -0.9, "r²SCAN+rVV10": -0.77}, {"member": "N", "note": "At 0.3 Å the guest lies 1.4 Å off the site, beside or over the vacancy, rather than in it. At 4.0 Å the guest lies 1.1 Å off the site, beside or over the vacancy, rather than in it.", "rev-vdW-DF2": -1.21, "RPBE": -1.38, "BEEF-vdW": -1.45, "r²SCAN+rVV10": -1.31}, {"member": "O", "note": "At 0.3 Å the guest lies 1.8 Å off the site, beside or over the vacancy, rather than in it. At 4.0 Å the guest lies 1.1 Å off the site, beside or over the vacancy, rather than in it. The state at 1.7 Å isn't the lowest that was found. A structure with the guest over 2.4 Å from the site lies 0.51 eV lower, in rev-vdW-DF2 on the structures' mesh, and such structures weren't sought for themselves. The state at 4.0 Å has a whole plane of the film shifted sideways by 0.3 Å, so its energy may depend on the slab's size.", "rev-vdW-DF2": -1.66, "RPBE": -1.94, "BEEF-vdW": -1.93, "r²SCAN+rVV10": -1.89}, {"member": "Mg", "note": "At 0.3 Å the guest lies 1.1 Å off the site, beside or over the vacancy, rather than in it. The state at 0.5 Å has one of the film's atoms 1.3 Å off its site, so its energy includes that rearrangement. The state at 1.7 Å has one of the film's atoms 1.4 Å off its site, so its energy includes that rearrangement. The state at 1.7 Å isn't the lowest that was found. A structure with one of the film's atoms moved by over 1.5 Å lies 0.32 eV lower, in rev-vdW-DF2 on the structures' mesh, and such structures weren't sought for themselves.", "rev-vdW-DF2": -1.84, "RPBE": -1.69, "BEEF-vdW": -1.77, "r²SCAN+rVV10": -2.04}, {"member": "Al", "note": "The state at 1.7 Å isn't the lowest that was found. A structure with one of the film's atoms moved by over 1.5 Å lies 0.07 eV lower, in rev-vdW-DF2 on the structures' mesh, and such structures weren't sought for themselves.", "rev-vdW-DF2": -1.12, "RPBE": -0.99, "BEEF-vdW": -1.02, "r²SCAN+rVV10": -1.23}, {"member": "Si", "note": "The state at 0.5 Å has one of the film's atoms 1.3 Å off its site, so its energy includes that rearrangement. The state at 1.7 Å isn't the lowest that was found. A structure with the guest over 2.4 Å from the site lies 0.76 eV lower, in rev-vdW-DF2 on the structures' mesh, and such structures weren't sought for themselves.", "rev-vdW-DF2": -1.18, "RPBE": -1.09, "BEEF-vdW": -1.1, "r²SCAN+rVV10": -1.27}, {"member": "P", "note": "At 0.3 Å the guest lies 1.8 Å off the site, beside or over the vacancy, rather than in it. The state at 1.7 Å has one of the film's atoms 1.4 Å off its site, so its energy includes that rearrangement. The state at 1.7 Å isn't the lowest that was found. A structure with the guest over 2.4 Å from the site lies 1.16 eV lower, in rev-vdW-DF2 on the structures' mesh, and such structures weren't sought for themselves.", "rev-vdW-DF2": -2.13, "RPBE": -2.16, "BEEF-vdW": -2.19, "r²SCAN+rVV10": -2.4}, {"member": "S", "note": "At 0.3 Å the guest lies 1.7 Å off the site, beside or over the vacancy, rather than in it. The state at 0.5 Å isn't the lowest that was found. A structure with the guest over 2.4 Å from the site lies 0.24 eV lower, in rev-vdW-DF2 on the structures' mesh, and such structures weren't sought for themselves. The state at 1.7 Å has one of the film's atoms 1.5 Å off its site, so its energy includes that rearrangement. The state at 1.7 Å isn't the lowest that was found. A structure with the guest over 2.4 Å from the site lies 0.99 eV lower, in rev-vdW-DF2 on the structures' mesh, and such structures weren't sought for themselves.", "rev-vdW-DF2": -3.02, "RPBE": -3.11, "BEEF-vdW": -3.17, "r²SCAN+rVV10": -3.38}, {"member": "Sc", "note": "At 0.3 Å the guest lies 1.4 Å off the site, beside or over the vacancy, rather than in it. The state at 0.3 Å has one of the film's atoms 1.3 Å off its site, so its energy includes that rearrangement. The state at 1.7 Å has one of the film's atoms 1.3 Å off its site, so its energy includes that rearrangement. The state at 1.7 Å isn't the lowest that was found. A structure with one of the film's atoms moved by over 1.5 Å lies 0.22 eV lower, in rev-vdW-DF2 on the structures' mesh, and such structures weren't sought for themselves. The state at 4.0 Å isn't the lowest that was found. A structure with one of the film's atoms moved by over 1.5 Å lies 0.71 eV lower, in rev-vdW-DF2 on the structures' mesh, and such structures weren't sought for themselves.", "rev-vdW-DF2": -1.89, "RPBE": -1.96, "BEEF-vdW": -1.97, "r²SCAN+rVV10": -2.29}, {"member": "Ti", "note": "At 0.3 Å the guest lies 1.3 Å off the site, beside or over the vacancy, rather than in it. The state at 0.5 Å has one of the film's atoms 1.5 Å off its site, so its energy includes that rearrangement. The state at 0.5 Å isn't the lowest that was found. A structure with one of the film's atoms moved by over 1.5 Å lies 0.18 eV lower, in rev-vdW-DF2 on the structures' mesh, and such structures weren't sought for themselves.", "rev-vdW-DF2": -0.79, "RPBE": -0.86, "BEEF-vdW": -0.87, "r²SCAN+rVV10": -1.05}, {"member": "Cu", "rev-vdW-DF2": -0.39, "RPBE": -0.4, "BEEF-vdW": -0.43, "r²SCAN+rVV10": -0.4}, {"member": "Zn", "note": "At 0.3 Å the guest lies 0.8 Å off the site, beside or over the vacancy, rather than in it. The state at 1.7 Å isn't the lowest that was found. A structure with the guest over 2.4 Å from the site lies 0.38 eV lower, in rev-vdW-DF2 on the structures' mesh, and such structures weren't sought for themselves.", "rev-vdW-DF2": -1.1, "RPBE": -1.12, "BEEF-vdW": -1.19, "r²SCAN+rVV10": -1.14}, {"member": "Ga", "note": "At 0.3 Å the guest lies 0.9 Å off the site, beside or over the vacancy, rather than in it. The state at 0.5 Å has one of the film's atoms 1.2 Å off its site, so its energy includes that rearrangement. The state at 1.7 Å isn't the lowest that was found. A structure with the guest over 2.4 Å from the site lies 0.70 eV lower, in rev-vdW-DF2 on the structures' mesh, and such structures weren't sought for themselves.", "rev-vdW-DF2": -1.56, "RPBE": -1.53, "BEEF-vdW": -1.6, "r²SCAN+rVV10": -1.61}, {"member": "Ge", "note": "The state at 0.5 Å has one of the film's atoms 1.3 Å off its site, so its energy includes that rearrangement. The state at 1.7 Å isn't the lowest that was found. A structure with the guest over 2.4 Å from the site lies 1.42 eV lower, in rev-vdW-DF2 on the structures' mesh, and such structures weren't sought for themselves.", "rev-vdW-DF2": -1.86, "RPBE": -1.79, "BEEF-vdW": -1.86, "r²SCAN+rVV10": -1.92}, {"member": "As", "note": "At 0.3 Å the guest lies 1.8 Å off the site, beside or over the vacancy, rather than in it. The state at 1.7 Å isn't the lowest that was found. A structure with the guest over 2.4 Å from the site lies 2.02 eV lower, in rev-vdW-DF2 on the structures' mesh, and such structures weren't sought for themselves. The state at 4.0 Å isn't the lowest that was found. A structure with one of the film's atoms moved by over 1.5 Å lies 1.53 eV lower, in rev-vdW-DF2 on the structures' mesh, and such structures weren't sought for themselves.", "rev-vdW-DF2": -2.84, "RPBE": -2.83, "BEEF-vdW": -2.89, "r²SCAN+rVV10": -3.17}, {"member": "Zr", "note": "At 0.3 Å the guest lies 1.1 Å off the site, beside or over the vacancy, rather than in it. The state at 0.3 Å has one of the film's atoms 1.4 Å off its site, so its energy includes that rearrangement. The state at 1.7 Å has a whole plane of the film shifted sideways by 0.3 Å, so its energy may depend on the slab's size. The state at 1.7 Å isn't the lowest that was found. A structure with one of the film's atoms moved by over 1.5 Å lies 0.07 eV lower, in rev-vdW-DF2 on the structures' mesh, and such structures weren't sought for themselves. The state at 4.0 Å isn't the lowest that was found. A structure with one of the film's atoms moved by over 1.5 Å lies 0.77 eV lower, in rev-vdW-DF2 on the structures' mesh, and such structures weren't sought for themselves.", "rev-vdW-DF2": -1.97, "RPBE": -2.0, "BEEF-vdW": -2.12, "r²SCAN+rVV10": -2.52}, {"member": "Nb", "note": "At 0.3 Å the guest lies 1.3 Å off the site, beside or over the vacancy, rather than in it. The state at 1.7 Å isn't the lowest that was found. A structure with one of the film's atoms moved by over 1.5 Å lies 0.24 eV lower, in rev-vdW-DF2 on the structures' mesh, and such structures weren't sought for themselves.", "rev-vdW-DF2": -0.7, "RPBE": -0.73, "BEEF-vdW": -0.78, "r²SCAN+rVV10": -0.98}, {"member": "Mo", "note": "At 0.3 Å the guest lies 1.4 Å off the site, beside or over the vacancy, rather than in it.", "rev-vdW-DF2": -0.05}, {"member": "Ru", "rev-vdW-DF2": -0.07, "RPBE": -0.1, "BEEF-vdW": -0.1, "r²SCAN+rVV10": -0.15}, {"member": "Rh", "RPBE": -0.19, "BEEF-vdW": -0.19}, {"member": "Pd", "rev-vdW-DF2": -0.45, "RPBE": -0.48, "BEEF-vdW": -0.51}, {"member": "Ag", "note": "The state at 1.7 Å isn't the lowest that was found. A structure with the guest over 2.4 Å from the site lies 0.47 eV lower, in rev-vdW-DF2 on the structures' mesh, and such structures weren't sought for themselves.", "rev-vdW-DF2": -1.08, "RPBE": -1.2, "BEEF-vdW": -1.28, "r²SCAN+rVV10": -1.18}, {"member": "In", "note": "At 0.3 Å the guest lies 1.4 Å off the site, beside or over the vacancy, rather than in it. The state at 0.3 Å isn't the lowest that was found. A structure with the guest over 2.4 Å from the site lies 0.04 eV lower, in rev-vdW-DF2 on the structures' mesh, and such structures weren't sought for themselves. The state at 0.5 Å has one of the film's atoms 1.3 Å off its site, so its energy includes that rearrangement. The state at 4.0 Å isn't the lowest that was found. A structure with one of the film's atoms moved by over 1.5 Å lies 1.45 eV lower, in rev-vdW-DF2 on the structures' mesh, and such structures weren't sought for themselves.", "rev-vdW-DF2": -2.65, "RPBE": -2.63, "BEEF-vdW": -2.73, "r²SCAN+rVV10": -2.79}, {"member": "Sn", "note": "At 0.3 Å the guest lies 1.8 Å off the site, beside or over the vacancy, rather than in it. The state at 0.3 Å isn't the lowest that was found. A structure with the guest over 2.4 Å from the site lies 0.21 eV lower, in rev-vdW-DF2 on the structures' mesh, and such structures weren't sought for themselves. The state at 0.5 Å has one of the film's atoms 1.4 Å off its site, so its energy includes that rearrangement. The state at 1.7 Å isn't the lowest that was found. A structure with the guest over 2.4 Å from the site lies 1.87 eV lower, in rev-vdW-DF2 on the structures' mesh, and such structures weren't sought for themselves. The state at 4.0 Å isn't the lowest that was found. A structure with one of the film's atoms moved by over 1.5 Å lies 1.79 eV lower, in rev-vdW-DF2 on the structures' mesh, and such structures weren't sought for themselves.", "rev-vdW-DF2": -3.05, "RPBE": -3.0, "BEEF-vdW": -3.11, "r²SCAN+rVV10": -3.23}, {"member": "Sb", "note": "At 0.3 Å the guest lies 2.0 Å off the site, beside or over the vacancy, rather than in it. The state at 0.5 Å has one of the film's atoms 1.4 Å off its site, so its energy includes that rearrangement. The state at 0.5 Å isn't the lowest that was found. A structure with the guest over 2.4 Å from the site lies 0.04 eV lower, in rev-vdW-DF2 on the structures' mesh, and such structures weren't sought for themselves. The state at 1.7 Å has one of the film's atoms 1.3 Å off its site, so its energy includes that rearrangement. The state at 1.7 Å isn't the lowest that was found. A structure with the guest over 2.4 Å from the site lies 2.15 eV lower, in rev-vdW-DF2 on the structures' mesh, and such structures weren't sought for themselves. The state at 4.0 Å isn't the lowest that was found. A structure with one of the film's atoms moved by over 1.5 Å lies 2.12 eV lower, in rev-vdW-DF2 on the structures' mesh, and such structures weren't sought for themselves.", "rev-vdW-DF2": -3.77, "RPBE": -3.66, "BEEF-vdW": -3.73, "r²SCAN+rVV10": -4.11}, {"member": "Hf", "note": "At 0.3 Å the guest lies 1.4 Å off the site, beside or over the vacancy, rather than in it. The state at 0.5 Å isn't the lowest that was found. A structure with one of the film's atoms moved by over 1.5 Å lies 0.68 eV lower, in rev-vdW-DF2 on the structures' mesh, and such structures weren't sought for themselves. The state at 1.7 Å has one of the film's atoms 1.3 Å off its site, so its energy includes that rearrangement. The state at 4.0 Å isn't the lowest that was found. A structure with one of the film's atoms moved by over 1.5 Å lies 0.63 eV lower, in rev-vdW-DF2 on the structures' mesh, and such structures weren't sought for themselves.", "rev-vdW-DF2": -1.5, "RPBE": -1.53, "BEEF-vdW": -1.55, "r²SCAN+rVV10": -1.84}, {"member": "W", "note": "At 0.3 Å the guest lies 1.5 Å off the site, beside or over the vacancy, rather than in it.", "rev-vdW-DF2": 0.03, "RPBE": -0.02, "BEEF-vdW": -0.04, "r²SCAN+rVV10": -0.1}, {"member": "Ir", "rev-vdW-DF2": -0.2, "BEEF-vdW": -0.22, "r²SCAN+rVV10": -0.27}, {"member": "Pt", "rev-vdW-DF2": -0.48, "RPBE": -0.5, "r²SCAN+rVV10": -0.55}]}]}